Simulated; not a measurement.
{"material": "TiB on Ga₂AsSb(110)", "family": "metallic compounds on III–V and II–VI semiconductors", "design": {"semiconductor": "Ga2AsSb", "face": "(110)", "contact": "TiB"}, "name": "TiB on Ga₂AsSb(110)", "semiconductor": "Ga2AsSb", "semiconductor_face": "(110)", "contact": "TiB", "contact_structure": "relaxed from COD 9008946", "contact_space_group": "Pnma", "spin": "none, so any magnetic order is left out", "terminating_element": null, "segregated_element": null, "method": "Periodic cells of alternating semiconductor and contact, each with two interfaces and its own orientation of the contact, which takes the strain. The learned potential PET-MAD chose each cell's endings and arrangement. Our DFT code then relaxed all but the semiconductor's middle in r²SCAN (PAW, 480 eV). A barrier joins r²SCAN's Fermi level to the bulk's HSE06 band edges through the electrostatic potential in that middle, with spin–orbit coupling in the valence edge. It and the interface energy are means of the cell's two interfaces. The interface energy is against the bulk semiconductor and the strained contact, whose strain energy is the learned potential's, at the chemical potentials given, which are in the middle of any range that is left free, and against the pure element for any added atoms. That with no reservoir has each cell at the potentials that favour it least, of those that the two crystals allow with the difference between the two mixed elements held as given. A relaxation has settled once its forces are under 0.12 eV/Å and the next step promises under 0.03 eV, or once they are under 0.35 eV/Å and two steps have gained under 0.03 eV.", "check_against_measurements": {"summary": "This method failed its comparison with measurements on such contacts. Against 47 published barriers of cleanly laid contacts on III–V crystals, nearly all pure metals and two on an antimony-covered face, it was 0.30 eV off (root mean square), and 0.19 eV too low on average. The difference between two contacts on one crystal was 0.22 eV off, which is worse than the 0.17 eV of predicting none, though the difference between two semiconductors under one metal did beat that. These compounds, the ordered alloys and interface energies are unchecked. So these values are this method's, and aren't known to be a real contact's.", "properties": {}}, "notes": ["arsenic's chemical potential is against its layers as r²SCAN relaxed them, which lie much further apart than in grey arsenic", "every interface is clean and at 0 K; the search lets the outer 3 to 4 Å of each crystal mix, which for a reactive metal can take up most or all of the contact, as that may be only 11 Å thick", "the search is short and can miss the lowest arrangement, and the barriers have no image lowering or band bending", "the k-mesh is shifted to leave out the zone's centre, so states at a band's very edge aren't sampled; a negative barrier means that the Fermi level lies in the band, and its size is rough", "VASP supplied the band edges' small steps from the k-mesh to the true extrema, and the spin–orbit shift", "the two mixed elements' chemical potentials differ as the energies of formation of GaAs and GaSb do, or as nearly as the contact allows", "Ga₂AsSb is an ordered crystal, which stands for the alloy with equal parts", "a parent compound's calculated gap is 0.2 to 0.4 eV too narrow, so this crystal's is probably narrower than the real alloy's"], "caution": "Some of these results are doubtful; see the notes after them.", "electron_barrier_eV": 0.2, "hole_barrier_eV": 0.21, "hse06_band_gap_eV": 0.41, "interface_energy_J_per_m2": 1.36, "interface_energy_with_no_reservoir_J_per_m2": 1.78, "values_are": "means over the cells", "cells_without_a_result": 0, "barrier_standard_error_eV": 0.11, "barrier_standard_error_is": "from the difference between a cell's two interfaces", "chemical_potentials_against_the_elements_eV": {"Ga": -0.2, "As": -0.63, "Sb": -0.2, "Ti": -0.9, "B": -0.9}, "cells": [{"contact_face": "(101)", "contact_strains_percent": [5.4, 0.8], "area_angstrom2": 98.6, "formula": "As26B48Ga51Sb24Ti57", "electron_barrier_eV": 0.24, "hole_barrier_eV": 0.17, "interface_energy_J_per_m2": 1.02, "rough_electron_barriers_at_the_semiconductors_upper_and_lower_faces_from_the_field_in_its_middle_eV": [0.12, 0.36], "k_mesh": [4, 2, 1], "largest_force_eV_per_angstrom": 0.119, "relaxation_settled": true, "thickest_mixed_layer_angstrom": 0.4, "contact_atoms": 105, "contact_atoms_over_3.6_angstrom_from_the_semiconductors": 64, "structure_from_the_learned_potential": {"lattice_angstrom": [[-8.351, 0.0, 0.0], [-4.176, -11.811, 0.0], [1.229, -3.101, 38.247]], "species": ["Ti", "Ti", "Ti", "Ti", "B", "B", "B", "B", "B", "B", "B", "B", "B", "B", "B", "B", "B", "B", "B", "B", "Ti", "Ti", "Ti", "Ti", "Ti", "Ti", "Ti", "Ti", "Ti", "Ti", "Ti", "Ti", "As", "Ga", "Ga", "Ti", "As", "As", "As", "Ga", "Ga", "Ga", "As", "Sb", "Sb", "Ga", "Ga", "Sb", "Ga", "Sb", "As", "As", "Ga", "As", "Ga", "As", "Ga", "Ga", "Ga", "Ga", "Ga", "Ga", "Sb", "Sb", "Sb", "Sb", "As", "Ga", "As", "Ga", "As", "Ga", "As", "Ga", "Ga", "Sb", "Ga", "Sb", "Ga", "Sb", "Ga", "Sb", "As", "Ga", "As", "Ga", "As", "Ga", "As", "Ga", "Ga", "Sb", "Ga", "Sb", "Ga", "Sb", "Ga", "Sb", "As", "Ga", "As", "Ga", "As", "Ga", "As", "Ga", "Ga", "Sb", "Ga", "Sb", "Ga", "Sb", "Ga", "Sb", "As", "As", "Ga", "As", "Ga", "Ga", "As", "Ga", "Ga", "Ga", "Sb", "Ga", "Sb", "Sb", "Ga", "As", "Sb", "Ga", "Ga", "Ga", "Ti", "Ti", "Ti", "Ti", "Ti", "Ti", "Ti", "Ti", "Ti", "Ti", "Ti", "Ti", "B", "B", "B", "B", "B", "B", "B", "B", "B", "B", "B", "B", "B", "B", "B", "B", "Ti", "Ti", "Ti", "Ti", "Ti", "Ti", "Ti", "Ti", "Ti", "Ti", "Ti", "Ti", "Ti", "Ti", "Ti", "Ti", "B", "B", "B", "B", "B", "B", "B", "B", "B", "B", "B", "B", "B", "B", "B", "B", "Ti", "Ti", "Ti", "Ti", "Ti", "Ti", "Ti", "Ti", "Ti", "Ti", "Ti", "Ti"], "cartesian_positions_angstrom": [[-2.715, -3.341, -18.029], [-3.757, -0.402, -17.995], [-10.018, -6.321, -18.001], [-8.974, -9.258, -17.989], [-3.911, -5.522, -17.841], [-4.949, -2.562, -17.818], [-10.166, -11.441, -17.805], [-11.203, -8.483, -17.788], [-8.859, -2.47, -17.544], [-7.826, -5.424, -17.545], [-6.78, -8.379, -17.524], [-5.732, -11.335, -17.509], [-9.128, -4.258, -17.026], [-8.06, -7.217, -17.004], [-1.812, -1.296, -16.983], [-7.025, -10.154, -16.968], [-4.659, -4.137, -16.98], [-10.914, -10.049, -16.937], [-3.618, -7.089, -16.927], [-5.71, -1.208, -16.837], [-5.855, -6.288, -16.656], [-4.808, -9.265, -16.636], [-6.894, -3.348, -16.604], [-7.923, -0.44, -16.582], [-2.896, -5.088, -15.809], [-9.122, -11.044, -15.743], [-3.884, -2.17, -15.743], [-10.221, -8.096, -15.66], [-8.433, -5.678, -15.329], [-9.377, -2.699, -15.316], [-7.302, -8.579, -15.248], [-2.117, 0.283, -15.233], [-4.329, -7.334, -14.851], [-11.61, -10.388, -14.745], [-5.209, -4.288, -14.734], [-6.352, -1.542, -14.442], [-7.514, -3.77, -13.858], [-8.614, -0.686, -13.765], [-4.091, -0.618, -13.658], [-2.95, -3.379, -13.529], [-10.52, -6.004, -13.529], [-9.376, -9.656, -13.526], [-8.426, -7.31, -13.265], [-6.201, -9.96, -11.775], [-6.11, -4.663, -11.67], [-8.413, 0.172, -11.349], [-3.905, 0.103, -11.211], [-2.699, -4.744, -11.215], [-8.48, -5.842, -11.123], [-10.312, -10.328, -11.208], [-4.212, -7.172, -9.446], [-8.331, -1.483, -9.48], [-6.238, -2.891, -9.621], [-4.115, -1.516, -9.385], [-6.189, -8.661, -9.459], [-8.367, -7.383, -9.226], [-10.549, -8.575, -9.27], [-2.041, -2.857, -9.364], [-8.369, -0.117, -7.324], [-4.2, -6.032, -7.304], [-4.17, -0.097, -7.308], [-8.31, -5.956, -7.242], [-6.264, -10.316, -7.372], [-6.236, -4.362, -7.375], [-10.458, -10.341, -7.311], [-2.087, -4.447, -7.275], [-8.351, -7.381, -5.22], [-10.439, -8.755, -5.22], [-4.176, -7.381, -5.22], [-6.264, -8.755, -5.22], [-4.176, -1.476, -5.22], [-6.264, -2.85, -5.22], [-8.351, -1.476, -5.22], [-2.088, -2.85, -5.22], [-8.351, -6.008, -3.132], [-10.439, -10.334, -3.132], [-4.176, -6.008, -3.132], [-6.264, -10.334, -3.132], [-4.176, -0.103, -3.132], [-6.264, -4.429, -3.132], [-8.351, -0.103, -3.132], [-2.088, -4.429, -3.132], [-8.351, -7.381, -1.044], [-10.439, -8.755, -1.044], [-4.176, -7.381, -1.044], [-6.264, -8.755, -1.044], [-4.176, -1.476, -1.044], [-6.264, -2.85, -1.044], [-8.351, -1.476, -1.044], [-2.088, -2.85, -1.044], [-8.351, -6.008, 1.044], [-10.439, -10.334, 1.044], [-4.176, -6.008, 1.044], [-6.264, -10.334, 1.044], [-4.176, -0.103, 1.044], [-6.264, -4.429, 1.044], [-8.351, -0.103, 1.044], [-2.088, -4.429, 1.044], [-8.351, -7.381, 3.132], [-10.439, -8.755, 3.132], [-4.176, -7.381, 3.132], [-6.264, -8.755, 3.132], [-4.176, -1.476, 3.132], [-6.264, -2.85, 3.132], [-8.351, -1.476, 3.132], [-2.088, -2.85, 3.132], [-8.351, -6.008, 5.22], [-10.439, -10.334, 5.22], [-4.176, -6.008, 5.22], [-6.264, -10.334, 5.22], [-4.176, -0.103, 5.22], [-6.264, -4.429, 5.22], [-8.351, -0.103, 5.22], [-2.088, -4.429, 5.22], [-8.328, -7.265, 7.25], [-4.373, -1.574, 7.241], [-2.185, -2.715, 7.149], [-8.434, -1.428, 7.336], [-10.396, -8.67, 7.229], [-6.21, -8.672, 7.351], [-4.087, -7.301, 7.47], [-6.516, -3.089, 7.524], [-7.804, -5.084, 8.681], [-4.08, -0.595, 9.461], [-1.764, -3.712, 9.54], [-0.834, -0.908, 9.711], [-6.302, -10.185, 9.662], [-10.153, -9.886, 9.678], [-2.906, -6.82, 9.805], [-7.286, -7.001, 10.198], [-5.987, -3.186, 10.852], [-4.049, -9.091, 11.115], [-7.048, -0.318, 11.111], [-5.075, -6.151, 11.169], [-3.139, -2.083, 11.644], [-8.351, -10.918, 11.634], [-9.396, -7.898, 11.653], [-2.163, -5.078, 11.756], [-8.608, -2.538, 12.03], [-6.549, -8.507, 12.103], [-5.481, -11.464, 12.098], [-7.612, -5.471, 12.165], [-10.845, -10.24, 13.005], [-3.563, -7.285, 13.047], [-4.612, -4.333, 13.073], [-5.635, -1.383, 13.074], [-4.754, -9.478, 13.296], [-5.816, -6.502, 13.326], [-7.885, -0.606, 13.311], [-6.849, -3.537, 13.337], [-8.632, -9.336, 13.354], [-3.421, -0.496, 13.356], [-2.405, -3.448, 13.394], [-9.693, -6.4, 13.414], [-8.887, -11.123, 13.908], [-3.67, -2.268, 13.919], [-9.933, -8.18, 13.918], [-2.647, -5.23, 13.972], [-7.606, -2.163, 14.17], [-4.462, -11.034, 14.177], [-5.518, -8.085, 14.187], [-6.559, -5.117, 14.213], [-1.482, -1.398, 14.362], [-6.698, -10.254, 14.362], [-8.797, -4.33, 14.38], [-7.747, -7.303, 14.389], [-3.644, -9.03, 15.305], [-4.692, -6.068, 15.329], [-6.776, -0.158, 15.313], [-5.73, -3.11, 15.326], [-9.184, -9.566, 15.684], [-10.235, -6.613, 15.703], [-3.964, -0.699, 15.688], [-2.922, -3.648, 15.704], [-5.145, -11.311, 16.604], [-6.189, -8.358, 16.604], [-8.28, -2.449, 16.609], [-7.234, -5.398, 16.612], [-8.405, -7.565, 16.844], [-9.448, -4.61, 16.852], [-7.361, -10.519, 16.845], [-2.14, -1.657, 16.852], [-11.272, -10.415, 17.07], [-3.964, -7.463, 17.07], [-6.055, -1.555, 17.078], [-5.01, -4.506, 17.081], [-4.228, -9.248, 17.554], [-5.272, -6.29, 17.568], [-7.358, -0.387, 17.565], [-6.317, -3.339, 17.57], [-2.912, -0.283, 17.786], [-8.133, -9.14, 17.781], [-1.868, -3.232, 17.792], [-9.176, -6.186, 17.785], [-10.354, -8.358, 18.019], [-3.047, -5.396, 18.026], [-9.307, -11.306, 18.03], [-4.089, -2.447, 18.031], [-6.308, -10.102, 18.937], [-7.35, -7.143, 18.934], [-1.086, -1.242, 18.953], [-8.393, -4.185, 18.949], [-11.854, -10.642, 19.317], [-4.558, -7.683, 19.31], [-6.629, -1.786, 19.33], [-5.582, -4.727, 19.336]]}, "structure_relaxed_in_r2scan": {"lattice_angstrom": [[-8.351, 0.0, 0.0], [-4.176, -11.811, 0.0], [1.267, -3.09, 38.231]], "species": ["Ti", "Ti", "Ti", "Ti", "B", "B", "B", "B", "B", "B", "B", "B", "B", "B", "B", "B", "B", "B", "B", "B", "Ti", "Ti", "Ti", "Ti", "Ti", "Ti", "Ti", "Ti", "Ti", "Ti", "Ti", "Ti", "As", "Ga", "Ga", "Ti", "As", "As", "As", "Ga", "Ga", "Ga", "As", "Sb", "Sb", "Ga", "Ga", "Sb", "Ga", "Sb", "As", "As", "Ga", "As", "Ga", "As", "Ga", "Ga", "Ga", "Ga", "Ga", "Ga", "Sb", "Sb", "Sb", "Sb", "As", "Ga", "As", "Ga", "As", "Ga", "As", "Ga", "Ga", "Sb", "Ga", "Sb", "Ga", "Sb", "Ga", "Sb", "As", "Ga", "As", "Ga", "As", "Ga", "As", "Ga", "Ga", "Sb", "Ga", "Sb", "Ga", "Sb", "Ga", "Sb", "As", "Ga", "As", "Ga", "As", "Ga", "As", "Ga", "Ga", "Sb", "Ga", "Sb", "Ga", "Sb", "Ga", "Sb", "As", "As", "Ga", "As", "Ga", "Ga", "As", "Ga", "Ga", "Ga", "Sb", "Ga", "Sb", "Sb", "Ga", "As", "Sb", "Ga", "Ga", "Ga", "Ti", "Ti", "Ti", "Ti", "Ti", "Ti", "Ti", "Ti", "Ti", "Ti", "Ti", "Ti", "B", "B", "B", "B", "B", "B", "B", "B", "B", "B", "B", "B", "B", "B", "B", "B", "Ti", "Ti", "Ti", "Ti", "Ti", "Ti", "Ti", "Ti", "Ti", "Ti", "Ti", "Ti", "Ti", "Ti", "Ti", "Ti", "B", "B", "B", "B", "B", "B", "B", "B", "B", "B", "B", "B", "B", "B", "B", "B", "Ti", "Ti", "Ti", "Ti", "Ti", "Ti", "Ti", "Ti", "Ti", "Ti", "Ti", "Ti"], "cartesian_positions_angstrom": [[-2.725, -3.342, -18.033], [-3.781, -0.412, -18.001], [-10.032, -6.328, -17.977], [-8.994, -9.261, -17.978], [-3.924, -5.531, -17.839], [-4.958, -2.565, -17.817], [-10.18, -11.447, -17.804], [-11.222, -8.485, -17.789], [-8.87, -2.472, -17.56], [-7.839, -5.432, -17.546], [-6.801, -8.389, -17.535], [-5.75, -11.338, -17.528], [-9.129, -4.252, -17.036], [-8.058, -7.218, -17.011], [-1.815, -1.299, -17.008], [-7.033, -10.158, -16.995], [-4.658, -4.132, -16.972], [-10.934, -10.06, -16.94], [-3.629, -7.098, -16.921], [-5.722, -1.21, -16.83], [-5.869, -6.307, -16.658], [-4.83, -9.272, -16.673], [-6.9, -3.349, -16.611], [-7.937, -0.448, -16.618], [-2.922, -5.103, -15.801], [-9.129, -11.059, -15.738], [-3.875, -2.153, -15.755], [-10.239, -8.096, -15.657], [-8.467, -5.665, -15.339], [-9.35, -2.67, -15.339], [-7.33, -8.624, -15.257], [-2.122, 0.302, -15.254], [-4.35, -7.377, -14.848], [-11.629, -10.38, -14.788], [-5.185, -4.307, -14.737], [-6.327, -1.544, -14.43], [-7.47, -3.788, -13.882], [-8.593, -0.649, -13.801], [-4.083, -0.638, -13.651], [-2.885, -3.41, -13.566], [-10.566, -6.086, -13.543], [-9.454, -9.624, -13.53], [-8.422, -7.308, -13.284], [-6.183, -9.949, -11.794], [-6.058, -4.678, -11.636], [-8.392, 0.182, -11.336], [-3.876, 0.106, -11.193], [-2.601, -4.687, -11.256], [-8.444, -5.809, -11.129], [-10.287, -10.325, -11.2], [-4.226, -7.163, -9.448], [-8.332, -1.492, -9.472], [-6.233, -2.885, -9.62], [-4.113, -1.506, -9.366], [-6.19, -8.657, -9.46], [-8.36, -7.377, -9.238], [-10.554, -8.559, -9.282], [-2.056, -2.858, -9.309], [-8.365, -0.116, -7.32], [-4.204, -6.032, -7.301], [-4.17, -0.086, -7.294], [-8.299, -5.958, -7.242], [-6.261, -10.317, -7.378], [-6.231, -4.361, -7.374], [-10.458, -10.331, -7.318], [-2.085, -4.465, -7.259], [-8.351, -7.381, -5.22], [-10.439, -8.755, -5.22], [-4.176, -7.381, -5.22], [-6.264, -8.755, -5.22], [-4.176, -1.476, -5.22], [-6.264, -2.85, -5.22], [-8.351, -1.476, -5.22], [-2.088, -2.85, -5.22], [-8.351, -6.008, -3.132], [-10.439, -10.334, -3.132], [-4.176, -6.008, -3.132], [-6.264, -10.334, -3.132], [-4.176, -0.103, -3.132], [-6.264, -4.429, -3.132], [-8.351, -0.103, -3.132], [-2.088, -4.429, -3.132], [-8.351, -7.381, -1.044], [-10.439, -8.755, -1.044], [-4.176, -7.381, -1.044], [-6.264, -8.755, -1.044], [-4.176, -1.476, -1.044], [-6.264, -2.85, -1.044], [-8.351, -1.476, -1.044], [-2.088, -2.85, -1.044], [-8.351, -6.008, 1.044], [-10.439, -10.334, 1.044], [-4.176, -6.008, 1.044], [-6.264, -10.334, 1.044], [-4.176, -0.103, 1.044], [-6.264, -4.429, 1.044], [-8.351, -0.103, 1.044], [-2.088, -4.429, 1.044], [-8.351, -7.381, 3.132], [-10.439, -8.755, 3.132], [-4.176, -7.381, 3.132], [-6.264, -8.755, 3.132], [-4.176, -1.476, 3.132], [-6.264, -2.85, 3.132], [-8.351, -1.476, 3.132], [-2.088, -2.85, 3.132], [-8.351, -6.008, 5.22], [-10.439, -10.334, 5.22], [-4.176, -6.008, 5.22], [-6.264, -10.334, 5.22], [-4.176, -0.103, 5.22], [-6.264, -4.429, 5.22], [-8.351, -0.103, 5.22], [-2.088, -4.429, 5.22], [-8.356, -7.283, 7.256], [-4.43, -1.567, 7.265], [-2.243, -2.719, 7.149], [-8.486, -1.432, 7.321], [-10.436, -8.688, 7.242], [-6.208, -8.675, 7.348], [-4.095, -7.286, 7.472], [-6.586, -3.107, 7.486], [-7.866, -5.066, 8.681], [-4.163, -0.683, 9.547], [-1.84, -3.7, 9.546], [-0.815, -0.897, 9.712], [-6.267, -10.186, 9.675], [-10.146, -9.913, 9.728], [-2.972, -6.793, 9.867], [-7.334, -6.978, 10.19], [-5.996, -3.226, 10.887], [-4.058, -9.07, 11.122], [-7.072, -0.325, 11.15], [-5.11, -6.166, 11.19], [-3.1, -2.062, 11.68], [-8.355, -10.92, 11.658], [-9.419, -7.909, 11.672], [-2.136, -5.073, 11.767], [-8.592, -2.519, 12.012], [-6.55, -8.48, 12.1], [-5.481, -11.454, 12.086], [-7.606, -5.46, 12.162], [-10.837, -10.218, 13.01], [-3.543, -7.28, 13.047], [-4.58, -4.316, 13.072], [-5.609, -1.365, 13.062], [-4.755, -9.466, 13.293], [-5.807, -6.494, 13.321], [-7.883, -0.592, 13.301], [-6.848, -3.527, 13.338], [-8.634, -9.33, 13.382], [-3.416, -0.487, 13.387], [-2.399, -3.442, 13.421], [-9.692, -6.399, 13.438], [-8.87, -11.111, 13.922], [-3.657, -2.255, 13.941], [-9.924, -8.169, 13.935], [-2.631, -5.22, 13.98], [-7.593, -2.153, 14.165], [-4.452, -11.022, 14.172], [-5.512, -8.072, 14.19], [-6.548, -5.105, 14.211], [-1.464, -1.392, 14.362], [-6.682, -10.238, 14.368], [-8.784, -4.313, 14.37], [-7.733, -7.29, 14.388], [-3.643, -9.022, 15.301], [-4.689, -6.068, 15.316], [-6.764, -0.146, 15.298], [-5.725, -3.092, 15.312], [-9.181, -9.554, 15.692], [-10.232, -6.607, 15.71], [-3.958, -0.689, 15.696], [-2.919, -3.642, 15.71], [-5.132, -11.308, 16.589], [-6.175, -8.354, 16.592], [-8.265, -2.442, 16.597], [-7.218, -5.392, 16.597], [-8.389, -7.56, 16.836], [-9.432, -4.603, 16.84], [-7.346, -10.512, 16.836], [-2.126, -1.648, 16.842], [-11.249, -10.407, 17.064], [-3.946, -7.456, 17.063], [-6.033, -1.54, 17.068], [-4.987, -4.496, 17.068], [-4.215, -9.245, 17.546], [-5.262, -6.286, 17.556], [-7.345, -0.381, 17.549], [-6.306, -3.335, 17.555], [-2.895, -0.276, 17.783], [-8.114, -9.133, 17.778], [-1.85, -3.224, 17.782], [-9.156, -6.177, 17.782], [-10.334, -8.351, 18.016], [-3.03, -5.385, 18.016], [-9.29, -11.293, 18.029], [-4.071, -2.431, 18.023], [-6.281, -10.085, 18.919], [-7.312, -7.143, 18.915], [-1.058, -1.236, 18.931], [-8.358, -4.17, 18.918], [-11.831, -10.63, 19.31], [-4.523, -7.678, 19.298], [-6.608, -1.778, 19.306], [-5.54, -4.716, 19.318]]}}, {"contact_face": "(001)", "contact_strains_percent": [2.6, -3.1], "area_angstrom2": 74.0, "formula": "As18B40Ga36Sb18Ti44", "electron_barrier_eV": 0.18, "hole_barrier_eV": 0.23, "interface_energy_J_per_m2": 1.51, "rough_electron_barriers_at_the_semiconductors_upper_and_lower_faces_from_the_field_in_its_middle_eV": [0.01, 0.34], "k_mesh": [4, 2, 1], "largest_force_eV_per_angstrom": 0.115, "relaxation_settled": true, "thickest_mixed_layer_angstrom": 0.2, "contact_atoms": 84, "contact_atoms_over_3.6_angstrom_from_the_semiconductors": 52, "structure_from_the_learned_potential": {"lattice_angstrom": [[0.0, 5.905, 0.0], [-12.527, 0.0, 0.0], [-0.954, -3.006, 36.727]], "species": ["Ti", "Ti", "Ti", "Ti", "B", "B", "B", "B", "B", "B", "B", "B", "Ti", "Ti", "Ti", "Ti", "Ti", "Ti", "Ti", "As", "Sb", "Ga", "Ga", "Sb", "Ga", "Sb", "As", "Ga", "As", "Ga", "Ga", "As", "Ga", "Ga", "Sb", "Ga", "Sb", "Sb", "As", "Ga", "As", "Ga", "As", "Ga", "Ga", "Sb", "Ga", "Sb", "Ga", "Sb", "As", "Ga", "As", "Ga", "As", "Ga", "Ga", "Sb", "Ga", "Sb", "Ga", "Sb", "As", "Ga", "As", "Ga", "As", "Ga", "Ga", "Sb", "Ga", "Sb", "Ga", "Sb", "As", "As", "Ga", "As", "Ga", "Ga", "Ga", "Sb", "Ga", "Ga", "Sb", "Sb", "As", "As", "Ga", "Ti", "Ga", "Ga", "Ti", "Ti", "Ti", "Ti", "B", "B", "B", "B", "B", "Ti", "B", "B", "Ti", "Ti", "Ti", "B", "Ti", "Ti", "Ti", "Ti", "B", "B", "B", "B", "B", "B", "B", "B", "Ti", "Ti", "Ti", "Ti", "Ti", "Ti", "Ti", "Ti", "B", "B", "B", "B", "B", "B", "B", "B", "Ti", "Ti", "Ti", "Ti", "Ti", "Ti", "Ti", "Ti", "B", "B", "B", "B", "B", "B", "B", "B", "Ti", "Ti", "Ti", "Ti"], "cartesian_positions_angstrom": [[-6.4, 4.857, -14.913], [-0.143, 1.964, -14.851], [-6.378, 1.9, -14.867], [-0.126, 4.913, -14.803], [-1.95, 0.505, -14.843], [-1.968, 3.46, -14.815], [-8.232, 0.436, -14.753], [-8.187, 3.392, -14.72], [-2.33, 4.941, -14.03], [-2.324, 1.992, -14.031], [-8.528, 1.903, -13.943], [-8.512, 4.869, -13.896], [-4.066, 0.536, -13.823], [-4.129, 3.505, -13.747], [-10.376, 0.447, -13.699], [-10.272, 3.404, -13.642], [-7.221, 3.26, -12.549], [-1.416, 0.51, -12.563], [-1.461, 3.495, -12.483], [-11.955, 1.988, -12.311], [-6.064, 5.66, -12.222], [-11.809, 4.914, -11.9], [-9.177, 4.957, -11.631], [-9.085, 1.746, -11.354], [-3.443, 5.141, -11.293], [-3.628, 2.058, -11.334], [-12.429, 4.315, -9.496], [-6.219, 3.04, -9.836], [-8.384, 4.448, -9.286], [-2.122, 3.13, -9.321], [-10.332, 2.962, -9.24], [-4.199, 4.459, -9.062], [-0.007, 5.727, -7.355], [-8.288, 5.865, -7.258], [-6.291, 1.625, -7.458], [-4.243, 5.955, -7.175], [-2.046, 1.451, -7.32], [-10.458, 1.38, -7.224], [-8.351, 4.429, -5.22], [-10.439, 3.055, -5.22], [-4.176, 4.429, -5.22], [-6.264, 3.055, -5.22], [-12.527, 4.429, -5.22], [-2.088, 3.055, -5.22], [-8.351, 5.803, -3.132], [-10.439, 1.476, -3.132], [-4.176, 5.803, -3.132], [-6.264, 1.476, -3.132], [-12.527, 5.803, -3.132], [-2.088, 1.476, -3.132], [-8.351, 4.429, -1.044], [-10.439, 3.055, -1.044], [-4.176, 4.429, -1.044], [-6.264, 3.055, -1.044], [-12.527, 4.429, -1.044], [-2.088, 3.055, -1.044], [-8.351, 5.803, 1.044], [-10.439, 1.476, 1.044], [-4.176, 5.803, 1.044], [-6.264, 1.476, 1.044], [-12.527, 5.803, 1.044], [-2.088, 1.476, 1.044], [-8.351, 4.429, 3.132], [-10.439, 3.055, 3.132], [-4.176, 4.429, 3.132], [-6.264, 3.055, 3.132], [-12.527, 4.429, 3.132], [-2.088, 3.055, 3.132], [-8.351, 5.803, 5.22], [-10.439, 1.476, 5.22], [-4.176, 5.803, 5.22], [-6.264, 1.476, 5.22], [-12.527, 5.803, 5.22], [-2.088, 1.476, 5.22], [-8.313, 4.351, 7.225], [-0.041, 4.425, 7.231], [-10.455, 3.145, 7.217], [-4.195, 4.408, 7.349], [-2.101, 3.044, 7.347], [-6.272, 2.922, 7.429], [-12.538, 5.897, 9.182], [-10.387, 1.489, 9.212], [-8.5, 5.557, 9.325], [-3.996, 5.812, 9.369], [-1.959, 1.706, 9.619], [-6.394, 1.242, 9.582], [-5.96, 3.49, 11.178], [-12.029, 4.556, 11.253], [-9.645, 4.729, 11.38], [-4.071, 1.777, 11.51], [-3.967, 4.907, 11.727], [-10.547, 1.909, 11.779], [-1.184, 1.946, 12.603], [-7.373, 1.87, 12.706], [-7.392, 4.873, 12.718], [-1.253, 4.879, 12.863], [-9.162, 0.406, 12.939], [-2.942, 3.381, 12.931], [-9.15, 3.355, 12.956], [-2.928, 0.456, 12.994], [-3.328, 1.92, 13.751], [-11.399, 0.384, 13.77], [-9.544, 4.837, 13.793], [-9.512, 1.881, 13.798], [-11.4, 3.381, 13.817], [-5.146, 3.366, 13.82], [-5.134, 0.422, 13.868], [-3.307, 4.854, 13.904], [-8.231, 0.409, 15.026], [-8.233, 3.364, 15.029], [-1.968, 3.364, 15.026], [-1.973, 0.446, 15.038], [-0.161, 4.851, 15.102], [-0.137, 1.897, 15.106], [-6.423, 4.843, 15.115], [-6.418, 1.894, 15.115], [-6.053, 3.369, 16.017], [-12.302, 3.371, 16.007], [-6.053, 0.417, 16.027], [-12.301, 0.42, 15.998], [-4.223, 4.848, 16.133], [-10.484, 4.844, 16.12], [-4.219, 1.902, 16.129], [-10.477, 1.89, 16.111], [-1.076, 4.85, 17.302], [-7.36, 4.843, 17.303], [-1.081, 1.897, 17.294], [-7.358, 1.89, 17.302], [-2.909, 3.377, 17.398], [-9.186, 3.365, 17.405], [-2.91, 0.423, 17.4], [-9.187, 0.413, 17.405], [-3.277, 4.853, 18.303], [-9.556, 4.841, 18.311], [-3.278, 1.901, 18.304], [-9.556, 1.889, 18.308], [-5.118, 3.372, 18.387], [-11.38, 3.365, 18.419], [-5.119, 0.419, 18.388], [-11.379, 0.416, 18.42], [-1.968, 3.379, 19.573], [-8.259, 3.362, 19.591], [-1.969, 0.426, 19.574], [-8.26, 0.407, 19.584], [-0.147, 4.849, 19.706], [-6.43, 4.843, 19.661], [-0.147, 1.896, 19.718], [-6.43, 1.891, 19.65], [-6.046, 3.366, 20.563], [-12.311, 3.37, 20.625], [-6.053, 0.415, 20.559], [-12.312, 0.417, 20.62], [-4.239, 4.87, 20.64], [-10.495, 4.828, 20.711], [-4.238, 1.906, 20.637], [-10.489, 1.877, 20.722]]}, "structure_relaxed_in_r2scan": {"lattice_angstrom": [[0.0, 5.905, 0.0], [-12.527, 0.0, 0.0], [-0.945, -3.013, 36.732]], "species": ["Ti", "Ti", "Ti", "Ti", "B", "B", "B", "B", "B", "B", "B", "B", "Ti", "Ti", "Ti", "Ti", "Ti", "Ti", "Ti", "As", "Sb", "Ga", "Ga", "Sb", "Ga", "Sb", "As", "Ga", "As", "Ga", "Ga", "As", "Ga", "Ga", "Sb", "Ga", "Sb", "Sb", "As", "Ga", "As", "Ga", "As", "Ga", "Ga", "Sb", "Ga", "Sb", "Ga", "Sb", "As", "Ga", "As", "Ga", "As", "Ga", "Ga", "Sb", "Ga", "Sb", "Ga", "Sb", "As", "Ga", "As", "Ga", "As", "Ga", "Ga", "Sb", "Ga", "Sb", "Ga", "Sb", "As", "As", "Ga", "As", "Ga", "Ga", "Ga", "Sb", "Ga", "Ga", "Sb", "Sb", "As", "As", "Ga", "Ti", "Ga", "Ga", "Ti", "Ti", "Ti", "Ti", "B", "B", "B", "B", "B", "Ti", "B", "B", "Ti", "Ti", "Ti", "B", "Ti", "Ti", "Ti", "Ti", "B", "B", "B", "B", "B", "B", "B", "B", "Ti", "Ti", "Ti", "Ti", "Ti", "Ti", "Ti", "Ti", "B", "B", "B", "B", "B", "B", "B", "B", "Ti", "Ti", "Ti", "Ti", "Ti", "Ti", "Ti", "Ti", "B", "B", "B", "B", "B", "B", "B", "B", "Ti", "Ti", "Ti", "Ti"], "cartesian_positions_angstrom": [[-6.4, 4.858, -14.893], [-0.144, 1.969, -14.853], [-6.368, 1.917, -14.85], [-0.13, 4.915, -14.847], [-1.952, 0.506, -14.874], [-1.966, 3.462, -14.851], [-8.247, 0.444, -14.783], [-8.209, 3.402, -14.744], [-2.325, 4.942, -14.058], [-2.317, 1.994, -14.053], [-8.551, 1.918, -13.974], [-8.509, 4.874, -13.896], [-4.053, 0.536, -13.818], [-4.111, 3.498, -13.758], [-10.374, 0.457, -13.717], [-10.299, 3.408, -13.663], [-7.295, 3.28, -12.551], [-1.402, 0.501, -12.599], [-1.439, 3.505, -12.546], [-11.939, 1.98, -12.281], [-6.051, 5.637, -12.238], [-11.832, 4.947, -11.823], [-9.243, 4.992, -11.592], [-9.126, 1.766, -11.31], [-3.373, 5.174, -11.29], [-3.578, 2.047, -11.281], [-12.414, 4.301, -9.426], [-6.228, 3.059, -9.92], [-8.414, 4.429, -9.282], [-2.112, 3.138, -9.257], [-10.358, 2.945, -9.191], [-4.192, 4.466, -9.095], [0.009, 5.719, -7.328], [-8.267, 5.867, -7.262], [-6.283, 1.648, -7.49], [-4.242, 5.957, -7.188], [-2.036, 1.433, -7.295], [-10.444, 1.361, -7.196], [-8.351, 4.429, -5.22], [-10.439, 3.055, -5.22], [-4.176, 4.429, -5.22], [-6.264, 3.055, -5.22], [-12.527, 4.429, -5.22], [-2.088, 3.055, -5.22], [-8.351, 5.803, -3.132], [-10.439, 1.476, -3.132], [-4.176, 5.803, -3.132], [-6.264, 1.476, -3.132], [-12.527, 5.803, -3.132], [-2.088, 1.476, -3.132], [-8.351, 4.429, -1.044], [-10.439, 3.055, -1.044], [-4.176, 4.429, -1.044], [-6.264, 3.055, -1.044], [-12.527, 4.429, -1.044], [-2.088, 3.055, -1.044], [-8.351, 5.803, 1.044], [-10.439, 1.476, 1.044], [-4.176, 5.803, 1.044], [-6.264, 1.476, 1.044], [-12.527, 5.803, 1.044], [-2.088, 1.476, 1.044], [-8.351, 4.429, 3.132], [-10.439, 3.055, 3.132], [-4.176, 4.429, 3.132], [-6.264, 3.055, 3.132], [-12.527, 4.429, 3.132], [-2.088, 3.055, 3.132], [-8.351, 5.803, 5.22], [-10.439, 1.476, 5.22], [-4.176, 5.803, 5.22], [-6.264, 1.476, 5.22], [-12.527, 5.803, 5.22], [-2.088, 1.476, 5.22], [-8.293, 4.35, 7.19], [-0.026, 4.427, 7.231], [-10.436, 3.162, 7.207], [-4.178, 4.413, 7.331], [-2.094, 3.043, 7.358], [-6.248, 2.91, 7.462], [-12.498, 5.934, 9.152], [-10.347, 1.521, 9.205], [-8.491, 5.556, 9.276], [-3.981, 5.829, 9.345], [-1.938, 1.696, 9.623], [-6.386, 1.234, 9.612], [-5.944, 3.513, 11.211], [-11.955, 4.786, 11.34], [-9.561, 4.705, 11.32], [-4.104, 1.746, 11.538], [-3.951, 4.896, 11.697], [-10.497, 1.883, 11.776], [-1.218, 1.888, 12.609], [-7.39, 1.881, 12.694], [-7.371, 4.892, 12.745], [-1.292, 4.836, 12.825], [-9.163, 0.408, 12.943], [-2.974, 3.346, 12.931], [-9.146, 3.37, 12.964], [-2.957, 0.427, 12.996], [-3.334, 1.893, 13.775], [-11.408, 0.399, 13.788], [-9.549, 4.842, 13.823], [-9.522, 1.889, 13.82], [-11.411, 3.375, 13.806], [-5.165, 3.341, 13.837], [-5.149, 0.412, 13.873], [-3.322, 4.826, 13.907], [-8.256, 0.417, 15.034], [-8.253, 3.37, 15.043], [-1.989, 3.347, 15.02], [-1.987, 0.426, 15.026], [-0.169, 4.841, 15.106], [-0.146, 1.887, 15.098], [-6.435, 4.839, 15.128], [-6.429, 1.888, 15.126], [-6.063, 3.366, 16.029], [-12.318, 3.365, 15.99], [-6.063, 0.412, 16.033], [-12.314, 0.412, 15.992], [-4.234, 4.842, 16.135], [-10.498, 4.842, 16.126], [-4.232, 1.895, 16.131], [-10.486, 1.89, 16.11], [-1.082, 4.844, 17.301], [-7.372, 4.839, 17.306], [-1.084, 1.891, 17.296], [-7.367, 1.89, 17.302], [-2.914, 3.37, 17.393], [-9.189, 3.365, 17.413], [-2.914, 0.415, 17.399], [-9.188, 0.412, 17.413], [-3.288, 4.847, 18.298], [-9.562, 4.84, 18.311], [-3.288, 1.893, 18.296], [-9.559, 1.888, 18.312], [-5.125, 3.366, 18.4], [-11.383, 3.365, 18.419], [-5.127, 0.419, 18.398], [-11.379, 0.413, 18.423], [-1.968, 3.376, 19.562], [-8.275, 3.366, 19.609], [-1.969, 0.417, 19.569], [-8.267, 0.409, 19.598], [-0.151, 4.846, 19.698], [-6.442, 4.839, 19.674], [-0.154, 1.892, 19.705], [-6.434, 1.89, 19.661], [-6.059, 3.364, 20.572], [-12.316, 3.367, 20.608], [-6.069, 0.412, 20.569], [-12.312, 0.414, 20.609], [-4.256, 4.868, 20.65], [-10.506, 4.827, 20.701], [-4.249, 1.9, 20.647], [-10.496, 1.886, 20.73]]}}, {"contact_face": "(001)", "contact_strains_percent": [2.8, -3.2], "area_angstrom2": 74.0, "formula": "As21B51Ga39Sb18Ti53", "electron_barrier_eV": 0.18, "hole_barrier_eV": 0.24, "interface_energy_J_per_m2": 1.56, "rough_electron_barriers_at_the_semiconductors_upper_and_lower_faces_from_the_field_in_its_middle_eV": [0.42, -0.07], "k_mesh": [4, 2, 1], "largest_force_eV_per_angstrom": 0.083, "relaxation_settled": true, "thickest_mixed_layer_angstrom": 0.3, "contact_atoms": 104, "contact_atoms_over_3.6_angstrom_from_the_semiconductors": 68, "structure_from_the_learned_potential": {"lattice_angstrom": [[0.0, 5.905, 0.0], [-12.527, 0.0, 0.0], [-1.783, 2.436, 41.468]], "species": ["B", "B", "B", "B", "Ti", "Ti", "Ti", "Ti", "Ti", "B", "Ti", "Ti", "B", "Ti", "B", "B", "B", "B", "B", "B", "Ti", "Ti", "Ti", "Ti", "Ga", "Ga", "Ga", "Ti", "As", "As", "As", "Ga", "Sb", "Sb", "Ga", "Sb", "Ga", "As", "As", "Ga", "Ga", "As", "Ga", "Ga", "Ga", "Ga", "Sb", "Sb", "Sb", "As", "Ga", "As", "Ga", "As", "Ga", "Ga", "Sb", "Ga", "Sb", "Ga", "Sb", "As", "Ga", "As", "Ga", "As", "Ga", "Ga", "Sb", "Ga", "Sb", "Ga", "Sb", "As", "Ga", "As", "Ga", "As", "Ga", "Ga", "Sb", "Ga", "Sb", "Ga", "Sb", "As", "As", "As", "Ga", "Ga", "Ga", "Ga", "Ga", "Ga", "Sb", "Sb", "Sb", "Ga", "Ga", "Ga", "As", "As", "As", "Ti", "Ti", "Ti", "Ti", "B", "B", "B", "Ti", "Ti", "Ti", "Ti", "B", "B", "B", "B", "B", "B", "B", "B", "Ti", "Ti", "Ti", "Ti", "Ti", "Ti", "Ti", "Ti", "B", "B", "B", "B", "B", "B", "B", "B", "Ti", "Ti", "Ti", "Ti", "Ti", "Ti", "Ti", "Ti", "B", "B", "B", "B", "B", "B", "B", "B", "Ti", "Ti", "Ti", "Ti", "Ti", "Ti", "Ti", "Ti", "B", "B", "B", "B", "B", "B", "B", "B", "Ti", "Ti", "Ti", "Ti", "Ti", "Ti", "Ti", "Ti", "B", "B", "B", "B"], "cartesian_positions_angstrom": [[-8.522, 4.549, -17.395], [-11.656, 4.557, -17.384], [-5.397, 4.535, -17.345], [-2.255, 4.543, -17.334], [-0.692, 0.362, -17.266], [-6.963, 6.252, -17.274], [-3.831, 6.249, -17.244], [-10.106, 0.379, -17.268], [-10.053, 3.336, -16.212], [-5.4, 1.567, -16.087], [-6.985, 3.335, -16.084], [-0.664, 3.355, -16.064], [-2.27, 1.586, -16.057], [-3.828, 3.34, -16.05], [-8.53, 1.594, -16.008], [-11.668, 1.632, -15.941], [-0.692, 1.223, -15.228], [-7.014, 1.189, -15.228], [-3.845, 1.195, -15.189], [-10.077, 1.277, -15.159], [-11.641, 5.479, -14.994], [-2.213, 5.447, -14.914], [-8.641, 5.425, -14.967], [-5.428, 5.423, -14.923], [-5.41, 2.33, -13.952], [-2.147, 2.337, -13.913], [-10.885, 3.11, -13.846], [-8.397, 2.026, -13.675], [-7.191, 4.186, -13.384], [-3.826, 4.238, -13.287], [-0.46, 4.22, -13.224], [-8.348, 5.75, -11.733], [-10.467, 1.587, -11.595], [-6.173, 1.42, -11.523], [-0.013, 5.824, -11.365], [-2.137, 1.419, -11.433], [-4.145, 5.667, -11.267], [-8.355, 4.485, -9.51], [-12.496, 4.438, -9.327], [-6.287, 3.06, -9.447], [-10.418, 3.083, -9.428], [-4.177, 4.353, -9.242], [-2.06, 3.066, -9.373], [-8.352, 5.795, -7.33], [-12.51, 5.821, -7.264], [-4.188, 5.833, -7.255], [-6.288, 1.49, -7.338], [-10.421, 1.492, -7.337], [-2.076, 1.468, -7.305], [-8.351, 4.429, -5.22], [-10.439, 3.055, -5.22], [-4.176, 4.429, -5.22], [-6.264, 3.055, -5.22], [-12.527, 4.429, -5.22], [-2.088, 3.055, -5.22], [-8.351, 5.803, -3.132], [-10.439, 1.476, -3.132], [-4.176, 5.803, -3.132], [-6.264, 1.476, -3.132], [-12.527, 5.803, -3.132], [-2.088, 1.476, -3.132], [-8.351, 4.429, -1.044], [-10.439, 3.055, -1.044], [-4.176, 4.429, -1.044], [-6.264, 3.055, -1.044], [-12.527, 4.429, -1.044], [-2.088, 3.055, -1.044], [-8.351, 5.803, 1.044], [-10.439, 1.476, 1.044], [-4.176, 5.803, 1.044], [-6.264, 1.476, 1.044], [-12.527, 5.803, 1.044], [-2.088, 1.476, 1.044], [-8.351, 4.429, 3.132], [-10.439, 3.055, 3.132], [-4.176, 4.429, 3.132], [-6.264, 3.055, 3.132], [-12.527, 4.429, 3.132], [-2.088, 3.055, 3.132], [-8.351, 5.803, 5.22], [-10.439, 1.476, 5.22], [-4.176, 5.803, 5.22], [-6.264, 1.476, 5.22], [-12.527, 5.803, 5.22], [-2.088, 1.476, 5.22], [-0.047, 4.353, 7.163], [-4.134, 4.418, 7.262], [-8.352, 4.442, 7.29], [-10.446, 3.09, 7.289], [-6.24, 3.069, 7.357], [-2.105, 2.936, 7.446], [0.01, 5.62, 9.236], [-8.33, 6.034, 9.179], [-4.168, 5.754, 9.342], [-10.574, 1.558, 9.432], [-6.208, 1.641, 9.585], [-1.998, 1.467, 9.804], [-12.354, 3.459, 10.665], [-3.603, 4.094, 11.168], [-8.712, 5.928, 11.644], [-11.989, 5.79, 12.053], [-5.548, 5.698, 12.094], [-8.718, 3.608, 12.319], [-10.462, 1.892, 12.557], [-6.986, 1.889, 12.593], [-3.996, 1.897, 12.697], [-0.992, 1.933, 12.685], [-11.941, 3.582, 12.823], [-5.53, 3.584, 12.85], [-2.499, 3.537, 12.912], [-1.006, 4.869, 13.85], [-10.333, 4.87, 13.835], [-7.139, 4.84, 13.892], [-3.979, 4.844, 13.935], [-8.732, 0.724, 13.949], [-2.485, 0.724, 14.095], [-5.582, 0.709, 14.096], [-11.902, 0.735, 14.081], [-10.303, 1.074, 14.811], [-7.178, 1.063, 14.83], [-4.029, 1.064, 14.918], [-0.935, 1.07, 14.904], [-11.889, 2.818, 14.998], [-8.739, 2.795, 14.993], [-5.598, 2.8, 15.033], [-2.488, 2.794, 15.075], [-2.477, 5.75, 16.212], [-5.61, 5.736, 16.188], [-8.744, 5.742, 16.116], [-11.876, 5.741, 16.161], [-0.913, 4.024, 16.298], [-4.046, 4.022, 16.313], [-7.174, 4.018, 16.272], [-10.314, 4.022, 16.258], [-2.478, 3.662, 17.228], [-5.616, 3.656, 17.212], [-8.746, 3.66, 17.164], [-11.872, 3.661, 17.187], [-0.909, 1.933, 17.331], [-4.049, 1.93, 17.342], [-7.183, 1.925, 17.309], [-10.304, 1.928, 17.298], [-0.908, 4.889, 18.472], [-4.047, 4.885, 18.483], [-7.183, 4.886, 18.455], [-10.302, 4.889, 18.444], [-2.479, 0.711, 18.601], [-5.614, 0.707, 18.595], [-8.742, 0.712, 18.579], [-11.87, 0.713, 18.58], [-0.912, 1.076, 19.496], [-4.048, 1.072, 19.506], [-7.179, 1.071, 19.488], [-10.306, 1.075, 19.478], [-2.48, 2.806, 19.63], [-5.615, 2.803, 19.628], [-8.741, 2.806, 19.61], [-11.87, 2.809, 19.61], [-2.481, 5.763, 20.776], [-5.613, 5.758, 20.776], [-8.74, 5.758, 20.759], [-11.871, 5.765, 20.758], [-0.912, 4.032, 20.883], [-4.048, 4.025, 20.899], [-7.177, 4.021, 20.891], [-10.307, 4.029, 20.876], [-2.481, 3.669, 21.798], [-5.612, 3.661, 21.801], [-8.742, 3.663, 21.786], [-11.874, 3.67, 21.782], [-0.915, 1.944, 21.913], [-4.048, 1.933, 21.936], [-7.174, 1.929, 21.928], [-10.304, 1.939, 21.905], [-0.914, 4.895, 23.059], [-4.043, 4.889, 23.082], [-7.175, 4.883, 23.074], [-10.301, 4.888, 23.047], [-2.479, 0.707, 23.212], [-5.609, 0.697, 23.23], [-8.738, 0.702, 23.197], [-11.872, 0.727, 23.148]]}, "structure_relaxed_in_r2scan": {"lattice_angstrom": [[0.0, 5.905, 0.0], [-12.527, 0.0, 0.0], [-1.781, 2.426, 41.451]], "species": ["B", "B", "B", "B", "Ti", "Ti", "Ti", "Ti", "Ti", "B", "Ti", "Ti", "B", "Ti", "B", "B", "B", "B", "B", "B", "Ti", "Ti", "Ti", "Ti", "Ga", "Ga", "Ga", "Ti", "As", "As", "As", "Ga", "Sb", "Sb", "Ga", "Sb", "Ga", "As", "As", "Ga", "Ga", "As", "Ga", "Ga", "Ga", "Ga", "Sb", "Sb", "Sb", "As", "Ga", "As", "Ga", "As", "Ga", "Ga", "Sb", "Ga", "Sb", "Ga", "Sb", "As", "Ga", "As", "Ga", "As", "Ga", "Ga", "Sb", "Ga", "Sb", "Ga", "Sb", "As", "Ga", "As", "Ga", "As", "Ga", "Ga", "Sb", "Ga", "Sb", "Ga", "Sb", "As", "As", "As", "Ga", "Ga", "Ga", "Ga", "Ga", "Ga", "Sb", "Sb", "Sb", "Ga", "Ga", "Ga", "As", "As", "As", "Ti", "Ti", "Ti", "Ti", "B", "B", "B", "Ti", "Ti", "Ti", "Ti", "B", "B", "B", "B", "B", "B", "B", "B", "Ti", "Ti", "Ti", "Ti", "Ti", "Ti", "Ti", "Ti", "B", "B", "B", "B", "B", "B", "B", "B", "Ti", "Ti", "Ti", "Ti", "Ti", "Ti", "Ti", "Ti", "B", "B", "B", "B", "B", "B", "B", "B", "Ti", "Ti", "Ti", "Ti", "Ti", "Ti", "Ti", "Ti", "B", "B", "B", "B", "B", "B", "B", "B", "Ti", "Ti", "Ti", "Ti", "Ti", "Ti", "Ti", "Ti", "B", "B", "B", "B"], "cartesian_positions_angstrom": [[-8.528, 4.563, -17.392], [-11.668, 4.565, -17.386], [-5.4, 4.537, -17.356], [-2.267, 4.54, -17.353], [-0.712, 0.38, -17.285], [-6.955, 6.27, -17.293], [-3.833, 6.267, -17.27], [-10.121, 0.388, -17.286], [-10.067, 3.34, -16.204], [-5.402, 1.565, -16.111], [-6.991, 3.343, -16.095], [-0.661, 3.342, -16.087], [-2.283, 1.572, -16.089], [-3.836, 3.33, -16.061], [-8.529, 1.596, -16.03], [-11.672, 1.621, -15.977], [-0.703, 1.219, -15.236], [-7.014, 1.196, -15.247], [-3.856, 1.184, -15.2], [-10.068, 1.269, -15.191], [-11.652, 5.47, -14.99], [-2.217, 5.42, -14.907], [-8.65, 5.435, -14.978], [-5.432, 5.414, -14.909], [-5.43, 2.327, -13.983], [-2.113, 2.353, -13.937], [-10.881, 3.094, -13.833], [-8.409, 2.003, -13.718], [-7.22, 4.202, -13.356], [-3.816, 4.256, -13.274], [-0.426, 4.265, -13.181], [-8.337, 5.782, -11.69], [-10.483, 1.577, -11.59], [-6.142, 1.419, -11.548], [-0.006, 5.817, -11.314], [-2.131, 1.407, -11.47], [-4.139, 5.651, -11.236], [-8.353, 4.499, -9.49], [-12.494, 4.437, -9.289], [-6.292, 3.066, -9.464], [-10.409, 3.084, -9.429], [-4.173, 4.345, -9.213], [-2.054, 3.058, -9.404], [-8.349, 5.796, -7.318], [-12.506, 5.827, -7.251], [-4.185, 5.838, -7.249], [-6.29, 1.491, -7.346], [-10.414, 1.494, -7.336], [-2.072, 1.472, -7.315], [-8.351, 4.429, -5.22], [-10.439, 3.055, -5.22], [-4.176, 4.429, -5.22], [-6.264, 3.055, -5.22], [-12.527, 4.429, -5.22], [-2.088, 3.055, -5.22], [-8.351, 5.803, -3.132], [-10.439, 1.476, -3.132], [-4.176, 5.803, -3.132], [-6.264, 1.476, -3.132], [-12.527, 5.803, -3.132], [-2.088, 1.476, -3.132], [-8.351, 4.429, -1.044], [-10.439, 3.055, -1.044], [-4.176, 4.429, -1.044], [-6.264, 3.055, -1.044], [-12.527, 4.429, -1.044], [-2.088, 3.055, -1.044], [-8.351, 5.803, 1.044], [-10.439, 1.476, 1.044], [-4.176, 5.803, 1.044], [-6.264, 1.476, 1.044], [-12.527, 5.803, 1.044], [-2.088, 1.476, 1.044], [-8.351, 4.429, 3.132], [-10.439, 3.055, 3.132], [-4.176, 4.429, 3.132], [-6.264, 3.055, 3.132], [-12.527, 4.429, 3.132], [-2.088, 3.055, 3.132], [-8.351, 5.803, 5.22], [-10.439, 1.476, 5.22], [-4.176, 5.803, 5.22], [-6.264, 1.476, 5.22], [-12.527, 5.803, 5.22], [-2.088, 1.476, 5.22], [-0.032, 4.364, 7.154], [-4.12, 4.424, 7.25], [-8.343, 4.451, 7.304], [-10.444, 3.086, 7.293], [-6.229, 3.074, 7.358], [-2.085, 2.948, 7.436], [0.047, 5.625, 9.231], [-8.298, 6.054, 9.221], [-4.155, 5.746, 9.332], [-10.55, 1.587, 9.441], [-6.174, 1.67, 9.591], [-1.947, 1.486, 9.792], [-12.308, 3.454, 10.684], [-3.565, 4.176, 11.23], [-8.722, 5.902, 11.691], [-12.012, 5.85, 12.064], [-5.541, 5.71, 12.134], [-8.713, 3.58, 12.334], [-10.482, 1.897, 12.568], [-6.978, 1.879, 12.596], [-4.0, 1.864, 12.729], [-1.008, 1.928, 12.718], [-11.965, 3.545, 12.859], [-5.537, 3.547, 12.885], [-2.522, 3.523, 12.956], [-1.012, 4.863, 13.837], [-10.353, 4.871, 13.816], [-7.138, 4.842, 13.896], [-3.989, 4.844, 13.957], [-8.741, 0.733, 13.976], [-2.494, 0.726, 14.122], [-5.586, 0.699, 14.128], [-11.915, 0.721, 14.097], [-10.314, 1.072, 14.823], [-7.184, 1.063, 14.845], [-4.038, 1.07, 14.937], [-0.933, 1.073, 14.927], [-11.902, 2.803, 15.008], [-8.752, 2.784, 15.001], [-5.6, 2.787, 15.053], [-2.49, 2.788, 15.084], [-2.478, 5.739, 16.221], [-5.618, 5.73, 16.209], [-8.757, 5.734, 16.128], [-11.879, 5.734, 16.172], [-0.92, 4.018, 16.306], [-4.047, 4.017, 16.321], [-7.182, 4.008, 16.28], [-10.32, 4.008, 16.265], [-2.482, 3.654, 17.242], [-5.62, 3.647, 17.218], [-8.752, 3.652, 17.17], [-11.878, 3.653, 17.189], [-0.916, 1.923, 17.326], [-4.051, 1.923, 17.337], [-7.189, 1.915, 17.296], [-10.311, 1.915, 17.289], [-0.91, 4.875, 18.474], [-4.054, 4.869, 18.486], [-7.191, 4.87, 18.458], [-10.31, 4.873, 18.446], [-2.483, 0.697, 18.593], [-5.62, 0.694, 18.59], [-8.749, 0.696, 18.57], [-11.875, 0.7, 18.578], [-0.916, 1.068, 19.496], [-4.053, 1.065, 19.507], [-7.183, 1.065, 19.485], [-10.31, 1.068, 19.474], [-2.484, 2.796, 19.613], [-5.618, 2.793, 19.612], [-8.746, 2.797, 19.591], [-11.878, 2.8, 19.598], [-2.487, 5.748, 20.767], [-5.618, 5.745, 20.765], [-8.745, 5.752, 20.754], [-11.873, 5.753, 20.756], [-0.916, 4.025, 20.872], [-4.049, 4.017, 20.88], [-7.183, 4.018, 20.872], [-10.31, 4.025, 20.856], [-2.487, 3.652, 21.782], [-5.615, 3.648, 21.786], [-8.744, 3.65, 21.768], [-11.876, 3.655, 21.77], [-0.918, 1.933, 21.888], [-4.057, 1.922, 21.905], [-7.178, 1.92, 21.895], [-10.309, 1.932, 21.882], [-0.917, 4.892, 23.042], [-4.052, 4.883, 23.057], [-7.181, 4.879, 23.047], [-10.305, 4.887, 23.035], [-2.488, 0.698, 23.188], [-5.615, 0.691, 23.205], [-8.739, 0.698, 23.177], [-11.879, 0.721, 23.134]]}}], "notes_on_the_results": {"notes": ["at electron barriers under 0.19 eV the Fermi level is inside r²SCAN's own conduction band, whose electrons may hold the barrier up", "the search could add or remove atoms at the chemical potentials given, as if from a reservoir, and the interface energy includes what that gained; had the two crystals been their only source, with pure elements left over or the alloy's proportions shifted, the same cells would give 1.78 J/m², or less if those elements reacted in turn"]}, "run_times": ["structure search with the learned potential PET-MAD, 3 runs (156 to 206 atoms): 823 to 1,297 s each on 16 vCPUs (AMD EPYC, Intel Xeon).", "r²SCAN relaxation in our DFT code (206 atoms): 111 s on 60 vCPUs (AMD EPYC).", "r²SCAN single point in our DFT code (206 atoms): 221 s on 60 vCPUs (AMD EPYC).", "r²SCAN relaxation in our DFT code, 2 runs (156 to 182 atoms): 158 to 185 s each on 16 vCPUs (AMD EPYC).", "r²SCAN single point in our DFT code, 2 runs (156 to 182 atoms): 238 to 279 s each on 16 vCPUs (Intel Xeon)."]}